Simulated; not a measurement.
{"title": "Selective deposition: a molecule's loss from a full layer of aniline on amorphous Al₂O₃ with 7.2 OH per nm², by H₂ [hydrogen]", "notation": "A star marks what is bound to the surface. Where an atom or a bond is called the face's, it may be the layer's.", "scope": "Only a few sorts of loss were searched, and “the by-product” is whatever leaves the layer. No other isomer of what leaves was searched.", "series": [{"series": "Selective deposition: a molecule's loss from a layer of aniline on each surface, by H₂ [hydrogen]", "what_changes": "the surface"}, {"series": "Selective deposition: a molecule's loss from a layer of each inhibitor on amorphous Al₂O₃ with 7.2 OH per nm², by H₂ [hydrogen]", "what_changes": "the inhibitor"}, {"series": "Selective deposition: a molecule's loss from a layer of aniline on amorphous Al₂O₃ with 7.2 OH per nm², by each co-reactant", "what_changes": "the co-reactant"}], "method": {"slab": "The slab was cut from a glass that the learned potential PET-MAD-S 1.6 quenched from the melt, and that r²SCAN+rVV10 relaxed to zero stress. Its lower part is held, and carries three split water molecules. That potential placed the water, and annealed the slab, and r²SCAN+rVV10 then chose among several forms. It carries a layer of C₆H₆N from aniline, held by N–Al bonds, in place of some of the face's OH (aniline + OH* → C₆H₆N* + H₂O), with 5 in the cell, or 4.5 per nm². Learned potentials proposed that packing, and it's full by our own criterion. For each sort of loss up to three molecules were tried, from the half that the potential finds better held (or the nearest pairs, for a disulfide), and the easiest is given. A weaker one may go sooner, and the last ones later. For this record DFT relaxed all but the 52 held atoms of the slab's 166 (Al₃₆C₃₀H₃₉N₅O₅₆), in a periodic cell of 10.36 by 10.70 Å at 90° (1.11 nm²) that is 32.5 Å high.", "dft": "Plane-wave PAW DFT, with a cutoff of 540 eV (around which the plane waves fade out), the Γ point alone, Gaussian smearing of 0.01 eV and a dipole correction. Each gas is one molecule in a box, at the same cutoff. Structures were converged on r²SCAN+rVV10's own forces, to 0.03 eV/Å unless a doubt says otherwise, by our optimiser, in which a learned potential only chooses the next point. Each energy is then a single point with a search for lower electronic states, magnetic ones included. The values in HSE06-D3(BJ), optB88-vdW, rev-vdW-DF2 and ωB97M-V are such single points on r²SCAN+rVV10's structures, and not those methods' own minima or saddles.", "search_for_poses": "The bound state is the lowest unreacted one that the searches for reactions met, so only places near the reacting sites were tried.", "search_for_reactions": "The sorts of reaction were chosen by rule, from the molecule's groups and the face's sites. Each was searched with the potential PET-MAD (PET-MAD-S 1.6, learned from r²SCAN without spin), with D3(BJ) added, from many docked starts at a few sites of each kind, by climbing from half-made bonds and by driving them. DFT followed the likeliest paths of the likeliest sorts, going by their tops and by how firmly their products are held. A product is its own path's, and a lower one may lie at another site. A saddle has a negative curvature in DFT, and was followed down on both sides. No barrier was searched for between the gas, the bound state and a path's own start. A lower path, or another reaction altogether, may exist.", "warnings": "The optimiser's points go through the program's interface for dynamics, which can warn of a trajectory's energy whenever the search jumps to an unrelated structure. A real change of electronic state at a given structure shows against its single point, and is then listed as a doubt.", "states": "All of these are r²SCAN+rVV10's, unless a key names another method. An atom's number is its place in the cell, and a bonded neighbour is any atom within about 1.3 times the sum of the covalent radii, which at a saddle can be a mere contact. Energies count from the surface before the step, with any arriving gas far away. An imaginary wavenumber is from DFT's curvature along a direction that the optimiser's model gave, so its size is a lower limit. A slab's gap and edges are those of the whole thin slab at its k-points, surface states and underside included, so they aren't the material's own. Where a molecule has no bound empty level, its LUMO is a state of its box. The dipole is the whole cell's, and is positive where its positive end is on top. Lists of vibrations hold the other atoms still, and so can give a smaller imaginary one. Positions are those of the molecule and the atoms that hold it, with the vacuum along +z."}, "known_errors": ["This method's transition states missed our check against measurements: r²SCAN+rVV10 put 18 of 19, mostly of small molecules on silicon and metals, lower against the gas than experiments do, and was off by 0.38 eV on average (76% of their mean size, or 3.7 decades in a rate at 250 °C), and rev-vdW-DF2 by 0.30 eV (59%). A second check judged r²SCAN+rVV10's mean errors by pass marks that we fixed beforehand. Its measurements are mostly of small molecules, and its desorptions mostly of weakly bound ones, near 200 K. The 55 free-energy barriers to desorption from metals were 22% off, mostly too high, which passes, but is no better than guessing one value for all (rev-vdW-DF2 was 30% off, mostly too low, and misses). Without Au and Ag r²SCAN+rVV10's error is 32%, which would miss. The 31 on bare oxides and graphite were 18% off, which passes (rev-vdW-DF2 was 29% off, and misses). The 20 prefactors of desorption were 1.5 decades off, mostly too high, which only just passes, but is no better than guessing one value for all. The 16 free-energy barriers to a first reaction on metals were 26% off, mostly too low, which misses (rev-vdW-DF2 was 26% off, mostly too low, and misses). The 14 free-energy barriers to a layer's decomposition on metals were 51% off, mostly too high, which misses, and is no better than guessing one value for all (rev-vdW-DF2 was 50% off, and misses). The worst was four times too high, in a perfect layer that left its fragments no free site, and 3 more layers gave no value. The 10 chances that a precursor reacts at a collision were 4.2 decades off, too high in 8, which misses, and is no better than guessing one value for all (rev-vdW-DF2 was 4.0 decades off, too high in 8, and misses). About half of those references are our estimates from the dose that saturates a face, whereas the calculation is for its best site. The 12 chances that H₂ or CH₄ reacts at a collision with a metal were 1.6 decades off, too high in 12, which passes (rev-vdW-DF2 was 1.0 decades off, too high in 10, and passes). The 43 full layers' densities were 27% off, which misses. On metals the outcome was right for 42 of 43 molecules that react on heating, and 18 of 27 that leave whole, which misses. Another 5 of its slowest cases hadn't ended. No rate was checked for a precursor of Mo, Ru or Hf, on a native oxide, or for any precursor on a layer.", "Outside the rates, energies are electronic ones, extrapolated to no smearing, with no zero-point, thermal or entropy terms and no spin–orbit coupling. They hold for this slab and coverage, and the slab's size wasn't varied for this case.", "The layer is one small, perfect patch, and its neighbours' rearranging adds noise to every energy. A molecule beside a gap, a step or an earlier loss may go much sooner. One that has made further bonds to the face or to its neighbours, which this layer leaves out, may go much later.", "These are calculated steps on ideal slabs, and no forecast of whether or where a film grows, even where the methods agree. A rule that we built on such steps called 22 of 50 published cases of selective deposition rightly (44%), where always saying “no selectivity” gets 25.", "The Al₂O₃ slab isn't in its lowest form. The values here count from the slab as it was prepared, unless they say otherwise."], "doubts": ["This is one patch of 1.1 nm² of one glass, whose sites differ from each other and from other patches'.", "Some of these results are doubtful; see the notes after them."], "binding": {"value": {"quantity": "adsorption energy, which is negative where it binds. With its sign turned it's the barrier to desorption, if none lies in the way of adsorption", "eV": {"r²SCAN+rVV10": -0.06, "HSE06-D3(BJ)": -0.07, "optB88-vdW": -0.1, "rev-vdW-DF2": -0.05, "ωB97M-V": -0.09}, "agreement": "The slab's 5 methods with dispersion agree on the sign, and span 0.05 eV, about a value near zero."}, "held_by": "no bond or hydrogen bond, going by distances", "shortest_distances_Å": {"its H to the face's C": 2.6}, "states": {"the surface alone": {"bonded_neighbours_Å": {"C104": "H110 1.09, C105 1.39, C103 1.41", "C156": "H162 1.08, C157 1.39, C155 1.40"}, "bader_charges_e": {"C104": -0.06, "C156": -0.03}, "gap_eV": {"r²SCAN+rVV10": 2.14, "HSE06-D3(BJ)": 2.75}, "band_edges_from_the_vacuum_eV": {"r²SCAN+rVV10": {"highest_filled": -4.69, "lowest_empty": -2.55}, "HSE06-D3(BJ)": {"highest_filled": -5.05, "lowest_empty": -2.31}}, "dipole_e_Å": -0.53}, "the free molecule": {"bonded_neighbours_Å": {"H167": "H168 0.74", "H168": "H167 0.74"}, "bader_charges_e": {"H167": 0.0, "H168": 0.0}, "homo_lumo_gap_eV": {"r²SCAN+rVV10": 10.91, "HSE06-D3(BJ)": 11.49}}, "the bound molecule": {"bonded_neighbours_Å": {"C104": "H110 1.09, C105 1.39, C103 1.41", "C156": "H162 1.08, C157 1.39, C155 1.40", "H167": "H168 0.75", "H168": "H167 0.75"}, "bader_charges_e": {"C104": -0.07, "C156": -0.03, "H167": -0.02, "H168": 0.01, "sum over the atoms from the gas": -0.01}, "gap_eV": {"r²SCAN+rVV10": 2.14, "HSE06-D3(BJ)": 2.74}, "dipole_e_Å": -0.53}}, "vibrations": {"method": "r²SCAN+rVV10, harmonic, with imaginary wavenumbers written as negative", "moving_atoms": "H2", "zero_point_energy_less_the_reactants_eV": 0.09, "wavenumbers_per_cm": [4338, 382, 357, 333, 231, 186]}, "positions_Å": "C103 11.33 2.02 17.93; C104 12.37 1.43 17.18; C105 13.51 0.93 17.81; H110 12.32 1.44 16.09; C155 13.66 7.92 18.00; C156 14.64 6.91 18.00; C157 14.97 6.24 19.16; H162 15.17 6.69 17.08; H167 13.62 4.48 17.68; H168 13.29 3.83 17.53"}, "reactions": [{"sort": "the group's replacement by the co-reactant", "equation": "C₆H₆N* + H₂ → aniline + H*", "reacting_bonds": {"where_the_path's_search_began": "at an Al atom bonded to two N and two O, for the first molecule that was tried", "bonds_to_form": ["H168–N128", "H167–Al83"], "bonds_to_break": ["H167–H168"], "bonds_free_to_break_or_stay": ["N128–Al74", "N128–Al83"]}, "outcome": "One saddle was found on the path.", "values": [{"quantity": "barrier, from the bound molecule to the highest saddle", "eV": {"r²SCAN+rVV10": 1.71, "HSE06-D3(BJ)": 1.74, "optB88-vdW": 1.76, "rev-vdW-DF2": 1.69, "ωB97M-V": 1.89}, "agreement": "The slab's 5 methods with dispersion span 0.20 eV, or 12% of r²SCAN+rVV10's value."}, {"quantity": "energy of the highest saddle, from the reactants apart", "eV": {"r²SCAN+rVV10": 1.65, "HSE06-D3(BJ)": 1.67, "optB88-vdW": 1.66, "rev-vdW-DF2": 1.63, "ωB97M-V": 1.8}, "agreement": "The slab's 5 methods with dispersion agree on the sign, and span 0.17 eV, or 10% of r²SCAN+rVV10's value."}, {"quantity": "reaction energy with all the products on the surface, from the reactants apart", "eV": {"r²SCAN+rVV10": 1.03, "HSE06-D3(BJ)": 0.97, "optB88-vdW": 1.01, "rev-vdW-DF2": 1.0, "ωB97M-V": 0.99}, "agreement": "The slab's 5 methods with dispersion agree on the sign, and span 0.06 eV, or 6% of r²SCAN+rVV10's value."}, {"quantity": "reaction energy with the by-product in the gas, from the reactants apart", "eV": {"r²SCAN+rVV10": 1.55, "HSE06-D3(BJ)": 1.52, "optB88-vdW": 1.68, "rev-vdW-DF2": 1.4, "ωB97M-V": 1.68}, "agreement": "The slab's 5 methods with dispersion agree on the sign, and span 0.28 eV, or 18% of r²SCAN+rVV10's value."}, {"quantity": "desorption energy of the by-product, which includes the surface's relaxation afterwards, with no barrier searched for", "eV": {"r²SCAN+rVV10": 0.52, "HSE06-D3(BJ)": 0.55, "optB88-vdW": 0.66, "rev-vdW-DF2": 0.41, "ωB97M-V": 0.69}, "agreement": "The slab's 5 methods with dispersion agree on the sign, and span 0.28 eV, or 54% of r²SCAN+rVV10's value."}], "states": [{"state": "the path's start", "is": "a minimum", "energy_eV": 0.22, "lengths_Å": {"H168–N128": 2.83, "H167–Al83": 3.39, "H167–H168": 0.74, "N128–Al74": 2.1, "N128–Al83": 1.93}}, {"state": "the saddle", "is": "a saddle", "energy_eV": 1.65, "lengths_Å": {"H168–N128": 1.59, "H167–Al83": 1.84, "H167–H168": 0.84, "N128–Al74": 1.95, "N128–Al83": 2.92}, "angles_deg": {"H167–H168–N128": 171, "Al74–N128–H168": 112, "Al83–N128–H168": 38, "H168–H167–Al83": 83, "N128–Al83–H167": 56}, "imaginary_wavenumber_per_cm": 399, "bonded_neighbours_Å": {"Al74": "O89 1.80, O76 1.89, O78 2.07, N102 1.83, N128 1.95", "Al83": "O76 1.75, O86 1.79, N115 1.80, H167 1.84, H168 1.93", "N128": "H135 1.02, C129 1.40, Al74 1.95", "H167": "H168 0.84, Al83 1.84", "H168": "H167 0.84, Al83 1.93"}, "bader_charges_e": {"Al74": 2.57, "Al83": 2.55, "N128": -1.41, "H167": -0.31, "H168": 0.18}, "gap_eV": {"r²SCAN+rVV10": 1.98, "HSE06-D3(BJ)": 2.58}, "dipole_e_Å": -0.62}, {"state": "the path's end", "is": "a minimum", "energy_eV": 1.03, "lengths_Å": {"H168–N128": 1.02, "H167–Al83": 1.6, "H167–H168": 1.71, "N128–Al74": 2.1, "N128–Al83": 3.24}, "bonded_neighbours_Å": {"Al74": "O89 1.81, O76 1.85, O78 1.96, N102 1.85, N128 2.10", "Al83": "H167 1.60, O76 1.80, O86 1.82, N115 1.83", "N128": "H168 1.02, H135 1.03, C129 1.46, Al74 2.10", "H167": "Al83 1.60", "H168": "N128 1.02"}, "bader_charges_e": {"Al74": 2.57, "Al83": 2.5, "N128": -1.26, "H167": -0.75, "H168": 0.41}, "gap_eV": {"r²SCAN+rVV10": 2.4, "HSE06-D3(BJ)": 3.0}, "dipole_e_Å": -0.32}, {"state": "the surface after the step", "is": "a minimum", "lengths_Å": {"H167–Al83": 1.68}, "bonded_neighbours_Å": {"Al74": "O89 1.77, O76 1.84, O78 1.92, N102 1.82", "Al83": "H167 1.68, O76 1.75, O86 1.81, N115 1.82", "H167": "Al83 1.68"}, "bader_charges_e": {"Al74": 2.56, "Al83": 2.52, "H167": -0.8}, "gap_eV": {"r²SCAN+rVV10": 2.22, "HSE06-D3(BJ)": 2.84}, "band_edges_from_the_vacuum_eV": {"r²SCAN+rVV10": {"highest_filled": -4.86, "lowest_empty": -2.64}, "HSE06-D3(BJ)": {"highest_filled": -5.25, "lowest_empty": -2.41}}, "dipole_e_Å": -0.58}, {"state": "the leaving gas", "is": "a molecule of C₆H₇N", "lengths_Å": {"H168–N128": 1.01}, "bonded_neighbours_Å": {"N128": "H135 1.01, H168 1.01, C129 1.39", "H168": "N128 1.01"}, "bader_charges_e": {"N128": -1.15, "H168": 0.39}, "homo_lumo_gap_eV": {"r²SCAN+rVV10": 4.29, "HSE06-D3(BJ)": 5.05}}], "vibrations_at_its_top": {"method": "r²SCAN+rVV10, harmonic, with imaginary wavenumbers written as negative", "moving_atoms": "C6H8N", "zero_point_energy_less_the_reactants_eV": 0.14, "wavenumbers_per_cm": [3465, 3195, 3180, 3161, 3151, 3124, 2884, 1633, 1617, 1522, 1501, 1468, 1402, 1369, 1275, 1267, 1200, 1176, 1133, 1101, 1054, 1045, 1017, 992, 971, 901, 855, 842, 769, 735, 717, 639, 599, 546, 533, 493, 431, 322, 223, 214, 140, 119, 74, 57, -364]}, "positions_Å": {"the saddle": "Al74 9.35 2.65 15.97; O76 9.24 1.00 15.05; O78 10.66 2.90 14.39; Al83 8.12 -0.14 15.74; O86 6.75 -0.74 14.75; O89 8.71 4.17 15.27; N102 10.55 2.69 17.35; N115 8.93 -1.09 17.04; N128 7.72 2.46 17.02; C129 7.50 2.41 18.40; C130 6.39 3.05 18.96; C131 6.15 2.99 20.33; C132 7.00 2.28 21.17; C133 8.08 1.60 20.61; C134 8.33 1.65 19.25; H135 7.02 3.07 16.62; H136 5.71 3.57 18.30; H137 5.27 3.49 20.73; H138 6.80 2.23 22.23; H139 8.73 1.00 21.24; H140 9.16 1.11 18.83; H167 6.69 0.28 16.82; H168 7.03 1.05 16.80", "the surface after the step": "Al74 9.29 2.51 15.73; O76 9.39 0.86 14.91; O78 10.61 2.88 14.38; Al83 8.05 0.10 15.75; O86 6.71 -0.68 14.83; O89 8.63 4.11 15.33; N102 9.97 2.37 17.42; N115 8.74 -0.96 17.05; H167 7.51 1.63 16.22"}}], "rates": {"about": "Rates are by transition-state theory, from each named method's energies on r²SCAN+rVV10's structures, with a value for each temperature. The spread is the range of the methods' logarithms. rev-vdW-DF2 and optB88-vdW are close kin, so their agreement shows little. Gases are ideal, with their translation, rigid rotation, symmetry number and spin. Calculated vibrations are r²SCAN+rVV10's harmonic ones, of the whole molecule and of the surface's light atoms that it engages. A small imaginary one counts as real, and any under 50 cm⁻¹ is raised to that. Every site is taken to cover 0.2 nm², to match the calculated one, to ignore its neighbours and to trap each molecule that strikes it while it's empty. Desorption follows from that by detailed balance. “At once” marks a constant over kT/h, about 10¹³ s⁻¹, where this theory fails and no spread is given. A reaction's rate is how fast an unreacted site is converted for good, if that were its only reaction. A layer's group that leaves as a molecule counts as lost only once it's in the gas. The rate includes the wait for a molecule, so it can't exceed the collisions, and methods that all reach that limit may still differ on the barrier. Tunnelling, other conformers and a weakly bound molecule's free gliding are left out, so the spread isn't the whole error. These are single steps on an ideal face, and not rates of growth.", "celsius": [150, 250, 350, 450], "gas_pressure_Pa": 10, "log10_collisions_with_a_site_per_second": [5.3, 5.2, 5.2, 5.1], "the_whole_molecule": {"vibrations": "calculated", "entropy_of_adsorption_J_per_mol_K_at_250_C_and_1_bar": -94, "desorption": {"log10_rate_constant_per_second": {"r²SCAN+rVV10": ["at once", "at once", "at once", "at once"], "rev-vdW-DF2": ["at once", "at once", "at once", "at once"], "optB88-vdW": ["at once", "at once", "at once", "at once"], "HSE06-D3(BJ)": ["at once", "at once", "at once", "at once"], "ωB97M-V": ["at once", "at once", "at once", "at once"]}}, "log10_share_of_sites_taken_if_it_did_not_react": {"r²SCAN+rVV10": [-9.1, -9.0, -9.0, -9.0], "rev-vdW-DF2": [-9.2, -9.1, -9.1, -9.1], "optB88-vdW": [-8.6, -8.7, -8.7, -8.7], "HSE06-D3(BJ)": [-8.9, -8.9, -8.9, -8.9], "ωB97M-V": [-8.7, -8.7, -8.8, -8.8], "spread": [0.6, 0.4, 0.4, 0.4]}}, "reactions": [{"equation": "C₆H₆N* + H₂ → aniline + H*", "vibrations": "calculated", "over_its_transition_state_from_the_bound_molecule": {"log10_prefactor_per_second_at_250_C": 11.7, "arrhenius_activation_energy_eV_at_250_C": {"r²SCAN+rVV10": 1.72, "rev-vdW-DF2": 1.69, "optB88-vdW": 1.76, "HSE06-D3(BJ)": 1.74, "ωB97M-V": 1.9}, "log10_rate_constant_per_second": {"r²SCAN+rVV10": [-8.7, -4.8, -2.2, -0.3], "rev-vdW-DF2": [-8.4, -4.6, -1.9, -0.1], "optB88-vdW": [-9.2, -5.2, -2.5, -0.5], "HSE06-D3(BJ)": [-9.0, -5.1, -2.4, -0.4], "ωB97M-V": [-10.9, -6.5, -3.6, -1.5], "spread": [2.5, 1.9, 1.7, 1.4]}}, "log10_reverse_rate_constant_per_second": {"r²SCAN+rVV10": [6.5, 7.7, 8.5, 9.1], "rev-vdW-DF2": [6.3, 7.5, 8.4, 9.0], "optB88-vdW": [6.2, 7.5, 8.3, 9.0], "HSE06-D3(BJ)": [5.6, 6.9, 7.9, 8.6], "ωB97M-V": [4.2, 5.9, 7.0, 7.8], "spread": [2.3, 1.8, 1.5, 1.3]}, "desorption_of_its_by_product": {"log10_rate_constant_per_second": {"r²SCAN+rVV10": ["at once", "at once", "at once", "at once"], "rev-vdW-DF2": ["at once", "at once", "at once", "at once"], "optB88-vdW": [12.1, "at once", "at once", "at once"], "HSE06-D3(BJ)": ["at once", "at once", "at once", "at once"], "ωB97M-V": [11.7, 13.0, "at once", "at once"]}}, "log10_chance_that_a_colliding_molecule_reacts_before_it_leaves": {"r²SCAN+rVV10": [-23.0, -19.0, -16.3, -14.4], "rev-vdW-DF2": [-22.8, -18.9, -16.2, -14.3], "optB88-vdW": [-23.1, -19.1, -16.4, -14.4], "HSE06-D3(BJ)": [-23.2, -19.2, -16.5, -14.5], "ωB97M-V": [-24.8, -20.5, -17.5, -15.4], "spread": [2.0, 1.6, 1.3, 1.1]}, "log10_rate_per_site_per_second": {"r²SCAN+rVV10": [-17.8, -13.8, -11.2, -9.2], "rev-vdW-DF2": [-17.6, -13.7, -11.0, -9.1], "optB88-vdW": [-17.9, -13.9, -11.2, -9.3], "HSE06-D3(BJ)": [-18.0, -14.0, -11.3, -9.4], "ωB97M-V": [-19.5, -15.3, -12.4, -10.3], "spread": [1.9, 1.6, 1.4, 1.2]}}]}, "notes_on_the_results": {"doubts": ["The layer is crowded, in that its weakest molecule gains 0.3 eV less than a lone one in r²SCAN+rVV10. Any one molecule's loss can relieve that, so a fast loss may only thin the layer."]}, "run_times": ["r²SCAN+rVV10 relaxation, with the learned potential PET-MAD choosing the steps, 5 runs (154 to 168 atoms): 56 to 134 s each on 16 vCPUs (AMD EPYC).", "r²SCAN+rVV10 single point, with a search for lower electronic states, 8 runs (154 to 168 atoms): 98 to 261 s each on 16 vCPUs (AMD EPYC, Intel Xeon).", "r²SCAN+rVV10 relaxation of a molecule in the DFT code, with the learned potential PET-MAD choosing the steps, 2 runs (2 to 14 atoms): 13 to 47 s each on 8 vCPUs (AMD EPYC).", "r²SCAN+rVV10 single point of a molecule in the DFT code, with a search for lower electronic states, 2 runs (2 to 14 atoms): 18 to 103 s each on 8 vCPUs (AMD EPYC).", "search for the step's paths with the learned potential PET-MAD and D3(BJ) (168 atoms): 6,638 s on 32 vCPUs (AMD EPYC).", "r²SCAN+rVV10 search for saddles and their ends in the DFT code, with the learned potential PET-MAD choosing the steps (168 atoms): 544 s on 16 vCPUs (AMD EPYC).", "anneals by molecular dynamics, and relaxations with a learned potential, and not DFT (154 atoms): 33 s on one shared H100.", "rev-vdW-DF2 single point of a molecule in the DFT code, with a search for lower electronic states, 2 runs (2 to 14 atoms): 10 to 41 s each on 8 vCPUs (AMD EPYC).", "optB88-vdW single point of a molecule in the DFT code, with a search for lower electronic states, 2 runs (2 to 14 atoms): 10 to 34 s each on 8 vCPUs (AMD EPYC).", "HSE06-D3(BJ) single point of a molecule in the DFT code, with a search for lower electronic states, 2 runs (2 to 14 atoms): 9 to 51 s each on 8 vCPUs (AMD EPYC).", "ωB97M-V single point of a molecule in the DFT code, with a search for lower electronic states, 2 runs (2 to 14 atoms): 25 to 179 s each on 8 vCPUs (AMD EPYC).", "rev-vdW-DF2 single point, with a search for lower electronic states (166 atoms): 51 s on 16 vCPUs (AMD EPYC).", "optB88-vdW single point, with a search for lower electronic states (166 atoms): 57 s on 16 vCPUs (AMD EPYC).", "HSE06-D3(BJ) single point, with a search for lower electronic states (166 atoms): 18 s on one H200.", "ωB97M-V single point, with a search for lower electronic states (166 atoms): 33 s on one H200.", "rev-vdW-DF2 single points on 4 structures in the DFT code, with a search for lower electronic states (168 atoms): 248 s on 16 vCPUs (AMD EPYC).", "optB88-vdW single points on 4 structures in the DFT code, with a search for lower electronic states (168 atoms): 216 s on 16 vCPUs (AMD EPYC).", "HSE06-D3(BJ) single points on 4 structures in the DFT code, with a search for lower electronic states (168 atoms): 48 s on one H200.", "ωB97M-V single points on 4 structures in the DFT code, with a search for lower electronic states (168 atoms): 90 s on one H200.", "r²SCAN+rVV10 force constants by finite differences in the DFT code, 7 runs (154 to 168 atoms): 80 to 768 s each on 16 vCPUs (AMD EPYC).", "r²SCAN+rVV10 force constants by finite differences in the DFT code, 2 runs (2 to 14 atoms): 25 to 529 s each on 8 vCPUs (AMD EPYC)."]}